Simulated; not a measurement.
{"formula": "MgZnIn2F6", "space_group": "Fm-3m", "property": "band gap under pressure", "method": {"name": "r²SCAN, from cells of slightly less and more volume with the shape and atoms relaxed, at 0 K", "program": "dft", "known_error": "In our tests of r²SCAN on nine mostly stiff crystals without moments, the gap's dE/d ln V was on average 1.0 eV from the measured one and its dE/dP 7 meV per GPa, though a soft crystal's error per GPa can be many times that."}, "notes": ["The remaining notes are on the crystal's structure and ground state.", "The gap of a halide in r²SCAN is typically 25 to 35% too narrow, by our tests."], "values": {"gap_slope_with_pressure_meV_per_GPa": -20.3, "gap_slope_with_log_volume_eV": 1.66, "least_direct_gap_slope_with_log_volume_eV": 1.66, "hydrostatic_bulk_modulus_GPa": 81.6}, "structure": {"cell": {"a": 8.188}, "sites": [["Mg", "4a", 0, 0, 0], ["Zn", "4b", 0.5, 0.5, 0.5], ["In", "8c", 0.25, 0.25, 0.25], ["F", "24e", 0.2475, 0, 0]], "relaxed_in": "r²SCAN", "starting_structure": "a calculated one from the Alexandria database"}, "ground_state": {"method": "r²SCAN", "program": "dft", "energy_above_hull_meV_per_atom": 83, "band_gap_eV": 3.03, "magnetic_order": "none"}, "notes_on_the_results": {"notes": ["With 2% less and more volume (steps of 0.02 in ln V), and the shape and atoms relaxed, the pressure changes by +1.71 and −1.56 GPa, which is a bulk modulus of 81.6 GPa.", "The r²SCAN gap changes by −34 meV when squeezed and by +33 meV when stretched, so dE/d ln V is 1.66 eV and dE/dP is −20.3 meV per GPa.", "The gap stays direct, so the least direct gap has nearly the same slope."]}, "run_times": {"this_property": ["r²SCAN relaxation in a fixed cell, 3 runs (10 atoms, 7×7×7 k-mesh): from 8 s (1 step) to 12 s (3 steps) on 4 vCPUs (AMD EPYC), summing to 30 s.", "r²SCAN single point with band energies, 3 runs (10 atoms, 4×4×4 k-mesh, bands at 23 k-points): 5 to 6 s each on 4 vCPUs (AMD EPYC), summing to 17 s.", "Together these used 3.1 vCPU-minutes."]}}